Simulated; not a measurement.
{"formula": "Ba2DyNbO6", "space_group": "Fm-3m", "property": "large polarons", "method": {"name": "r²SCAN, by Fröhlich's model and Feynman's solution of it, from the band masses, the Born charges and the vibrations at Γ", "program": "our DFT code", "known_error": "In our tests on six simple semiconductors and halides, the electrons' coupling lay within 20% of the value that follows from measurements in five (listed by Devreese, arXiv:cond-mat/0004497) and was half of it in CuCl (whose measured phonon we took from memory), and holes, edges of d or f bands and compounds of Pb, Bi or Po weren't tested; none of those tests used our PAW files with 4f in the core."}, "notes": ["With 4f held in the core, the band edges are those of the other electrons, and the real crystal may have a 4f level between them.", "Masses are in electron masses, at the polar phonons' energy from each band edge, and α is the Fröhlich coupling. The model leaves out short-range forces, which can trap a carrier whatever its α.", "The remaining notes are on the crystal's structure and ground state.", "Dy is calculated as trivalent, with its 4f electrons held in the core, so their moment and levels are left out. Its PAW file is pslibrary's, regenerated with an added f projector that was set by agreement with VASP.", "The gap in r²SCAN is usually too narrow, but the 4f levels that are left out, above all Pr's and Tb's, can really lie inside a wide gap, and make the real one narrower still."], "caution": "Some of these results are doubtful; see the notes after them.", "structure": {"cell": {"a": 8.461}, "sites": [["Ba", "8c", 0.25, 0.25, 0.25], ["Dy", "4a", 0, 0, 0], ["Nb", "4b", 0.5, 0.5, 0.5], ["O", "24e", 0.2642, 0, 0]], "relaxed_in": "r²SCAN", "starting_structure": "a calculated one from the Materials Project"}, "values": {"electron_frohlich_coupling": null, "electron_polaron_binding_meV": null, "electron_polaron_mass_m_e": null, "hole_frohlich_coupling": null, "hole_polaron_binding_meV": null, "hole_polaron_mass_m_e": null, "mean_longitudinal_polar_phonon_meV": null}, "ground_state": {"method": "r²SCAN", "program": "our DFT code", "energy_above_hull_meV_per_atom": 0, "magnetic_order_without_4f_moments": "none"}, "notes_on_the_results": {"notes": ["A vibration at Γ is imaginary, at 80i cm⁻¹, so the crystal would distort. That vibration's kinetic energy is 100% O.", "ε∞ is 4.45. What follows is for the undistorted crystal, and leaves out any vibration that stays imaginary with the long wave's own field. By the others, 1/ε∞ − 1/ε₀, as a mean over directions, is 0.208. The longitudinal polar modes that screen most lie between 31 and 87 meV. Of all this, only ε∞ counts as a value.", "Electrons, at Γ: the conductivity mass is 0.74, and α uses ⟨√m⟩² = 1.0, over 3 bands. Summed over the polar modes, α is 3.12, and with a mean phonon of 63 meV the length √(ħ/2mω) is 7.8 Å. The polaron is bound by 206 meV, and its mass is 1.7. With the band's anisotropy, the coupling is taken to add to the polaron's mass as α = 3.62 would in a round band. The bands' mixing, which is left out, would make the polaron heavier. By direction and band, the masses run from about 0.46 to 14 or more, so one mass stands for them only roughly. At 0.74 Å⁻¹ from this edge the band is still within 0.02 eV of it, where even the heaviest fitted mass would put it 0.15 eV away. So the band is flatter along that way than the model takes it to be, or has another valley there, and these carriers' values are rough. None of these numbers for the electrons counts as a value, since the crystal would distort.", "Holes, at Γ: the conductivity mass is 2.1, and α uses ⟨√m⟩² = 2.1, over 3 bands. Summed over the polar modes, α is 4.56, and with a mean phonon of 63 meV the length √(ħ/2mω) is 5.3 Å. The polaron is bound by 309 meV, and its mass is 7.6. The bands' mixing, which is left out, would make the polaron heavier. By direction and band, the masses run from about 1.0 to 16 or more, so one mass stands for them only roughly. So heavy a carrier, with so short a length, may really be a small polaron, which this model doesn't describe. None of these numbers for the holes counts as a value, since the crystal would distort."]}, "run_times": {"this_property": ["Our DFT code, r²SCAN DFPT Γ-point phonons, permittivity and Born charges with their ground state (10 atoms, 4×4×4 k-mesh, 4×4×4 k-mesh for the field's response in a reduced basis, 8×8×8 k-mesh for the sum of the electric susceptibility): 4.0 min on 4 vCPUs (Intel Xeon).", "Our DFT code, r²SCAN single point with band energies (10 atoms, 4×4×4 k-mesh, bands at 49 k-points): 10 s on 4 vCPUs (AMD EPYC).", "Together these used 17 vCPU-minutes."]}}